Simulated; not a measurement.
{"material": "amorphous Ti₅₉Pb₄₁ oxide", "nominal_atomic_percent": {"O": 61.39, "Pb": 15.83, "Ti": 22.78}, "how_its_cells_were_made": "The learned potential PET-MAD-S 1.6 cooled 6 melts of about 101 atoms (starting temperature 3300 to 4000 K) at 72 to 87 K/ps, with its pressure corrected to DFT's, to 45% of their starting temperature, and then to 300 K in a few ps. VASP, in r²SCAN+rVV10 without spin, then relaxed each glass's atoms and volume at 0 K. Springs kept the hot anions from pairing. So fast a quench leaves more disorder than a real glass has, and the composition may really crystallise or unmix.", "cell": "Number 4 of 6. One cell's values scatter about the glass's.", "atoms_in_the_cell": {"O": 62, "Pb": 16, "Ti": 23}, "structure": {"method": "A learned potential's quench, last relaxed in r²SCAN+rVV10 by our DFT code.", "cubic_cell_side_angstrom": 11.312, "positions_angstrom": {"O": [[1.62, 3.89, 4.39], [3.59, 1.76, 4.77], [3.75, 4.31, 0.84], [4.42, 4.29, 9.39], [1.18, 3.39, 1.64], [2.26, 11.21, 7.82], [1.89, 9.04, 3.5], [6.72, 8.79, 2.99], [6.77, 8.34, 7.72], [3.15, 2.44, 7.16], [5.95, 0.63, 3.88], [5.3, 9.16, 5.41], [2.87, 10.26, 5.41], [6.38, 2.84, 0.2], [7.43, 10.29, 5.8], [10.86, 3.64, 5.98], [6.45, 3.53, 3.11], [3.45, 7.22, 4.72], [4.91, 4.26, 6.06], [4.38, 1.81, 1.82], [2.3, 3.09, 9.84], [9.86, 5.88, 6.45], [4.19, 9.86, 10.76], [0.76, 7.15, 5.81], [1.18, 0.77, 5.65], [10.01, 9.54, 1.57], [11.09, 5.54, 3.86], [4.33, 9.45, 8.26], [4.39, 10.11, 3.01], [10.41, 3.09, 10.75], [8.01, 7.56, 1.36], [1.08, 5.25, 10.83], [8.63, 2.66, 4.94], [4.93, 0.25, 6.73], [6.98, 10.79, 8.44], [3.08, 6.52, 10.1], [4.83, 7.68, 1.17], [6.31, 5.38, 1.15], [0.48, 6.6, 8.35], [9.66, 8.52, 5.58], [11.17, 7.98, 10.68], [8.34, 10.55, 3.53], [9.66, 10.29, 9.8], [10.95, 10.41, 4.14], [8.48, 3.36, 7.74], [1.2, 10.77, 10.41], [2.21, 4.93, 6.46], [7.78, 10.92, 0.86], [9.83, 0.19, 6.36], [11.26, 1.26, 8.47], [10.26, 5.75, 1.11], [4.04, 4.3, 3.76], [7.41, 4.96, 5.53], [0.08, 9.62, 7.74], [5.81, 2.22, 8.73], [2.18, 0.43, 2.88], [9.79, 3.35, 2.19], [9.36, 8.01, 8.33], [5.98, 6.36, 3.73], [1.95, 8.7, 9.36], [3.72, 0.91, 9.78], [7.43, 8.72, 10.36]], "Pb": [[7.19, 1.42, 6.9], [5.17, 7.82, 9.95], [9.01, 5.32, 2.91], [9.95, 0.25, 0.32], [11.13, 8.05, 3.41], [2.22, 1.62, 0.55], [2.3, 5.23, 2.62], [5.94, 0.42, 10.58], [3.06, 9.05, 1.19], [9.08, 6.77, 10.79], [6.78, 4.06, 9.53], [7.95, 1.82, 2.92], [7.45, 7.33, 5.7], [0.07, 3.46, 8.75], [2.8, 7.02, 6.93], [11.28, 2.37, 4.03]], "Ti": [[3.91, 2.51, 8.84], [3.67, 8.91, 4.39], [10.94, 4.03, 0.84], [6.27, 7.07, 2.01], [0.1, 9.54, 9.6], [3.28, 3.66, 5.48], [3.0, 4.72, 10.55], [0.48, 5.18, 5.49], [0.24, 0.14, 7.21], [9.3, 10.28, 5.18], [2.91, 10.35, 9.38], [6.43, 10.2, 4.16], [8.25, 9.49, 1.83], [8.93, 4.0, 6.15], [5.5, 3.74, 1.44], [1.21, 6.91, 9.94], [5.75, 9.83, 7.23], [10.58, 7.44, 7.04], [8.15, 9.33, 8.92], [3.22, 0.65, 6.39], [5.79, 4.69, 4.46], [1.42, 10.76, 4.19], [4.14, 0.81, 3.25]]}}, "density": {"method": "The volume that VASP's r²SCAN+rVV10 gave after the learned potential's quench.", "known_error": "It was 4% from the measured density (root mean square) in 45 oxide glasses and dense films.", "g_per_cm3": 6.2}, "thermal_conductivity": {"method": "Calculated by the harmonic theory of Allen and Feldman, in r²SCAN+rVV10 without spin, by our plane-wave PAW DFT code. That relaxed the cell's atoms again at its volume, to 0.003 eV/Å, and found its force constants by perturbation theory, at 500 eV and Γ. They were interpolated to 4×4×4 wavevectors, with the long-ranged forces of the Born charges. A mode's diffusivity sums its couplings to the others by the heat flux, and we gave that sum's delta function a Gaussian's standard deviation of 1 meV, which is four spacings of the lower half of the modes. The modes have Bose–Einstein statistics, and the structure is frozen at every temperature. Anharmonicity, the long free paths of sound waves, any electrons' heat and a film's interfaces are left out.", "known_error": "It usually reads low, and it failed its check on films. For about 55 bulk oxide glasses at room temperature, it gave a median 0.8 of the measured value, and 0.65 to 1.1 for eight in ten. About a quarter of those were measured as diffusivities, which we multiplied by our own heat capacities. For 19 oxide and nitride films the median was 0.8 too, but that range was 0.5 to 1.6, and it predicted the changes between one laboratory's films no better than assuming none. In–Zn and In–Ga–Zn oxides read 0.45 to 0.75, and no oxide of Hf or Zr could be checked. Other temperatures are nearly unchecked, and the cold values can be much lower still, as Si₃N₄'s was at 100 K.", "at_300_k_w_per_m_k": 0.695, "along_x_y_and_z_at_300_k_w_per_m_k": [0.773, 0.681, 0.632], "by_temperature_w_per_m_k": {"100 K": 0.329, "150 K": 0.468, "200 K": 0.57, "250 K": 0.643, "300 K": 0.695, "400 K": 0.76, "500 K": 0.797, "600 K": 0.818}}, "dielectric_response": {"method": "Perturbation theory in r²SCAN+rVV10 by our DFT code, on a shifted 2×2×2 mesh, with the ions' part from the harmonic modes at Γ. One soft mode can dominate that part in a cell.", "known_error": "These weren't themselves checked against measurements. In 356 oxide cells both constants were a median 2% above those of a method in VASP, whose static constant erred by about 25% against measured oxides. That one was 1.6 to 1.8 times too high for five of nine films with much La or Zr, and only 0.4 to 0.6 of the four highest measured constants, those of Nb₂O₅, SrTa₂O₆, LaLuO₃ and a bismuth borate.", "electronic_dielectric_constant": 5.23, "static_dielectric_constant": 29.5, "mean_born_charges_e": {"O": -2.63, "Pb": 3.28, "Ti": 4.8}}, "run_times": ["r²SCAN+rVV10 relaxation, perturbation theory with a field and Allen–Feldman sums in our DFT code (101 atoms): 759 s on 16 vCPUs (AMD EPYC)."]}